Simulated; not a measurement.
{"formula": "Li4(OH)3Cl", "space_group": "P2_1/m", "property": "large polarons", "method": {"name": "r²SCAN, by Fröhlich's model and Feynman's solution of it, from the band masses, the Born charges and the vibrations at Γ", "program": "dft", "known_error": "In our tests on six simple semiconductors and halides, the electrons' coupling lay within 20% of the value that follows from measurements in five (listed by Devreese, arXiv:cond-mat/0004497) and was half of it in CuCl (whose measured phonon we took from memory), and holes, edges of d or f bands and compounds of Pb, Bi or Po weren't tested."}, "notes": ["Masses are in electron masses, at the polar phonons' energy from each band edge, and α is the Fröhlich coupling. The model leaves out short-range forces, which can trap a carrier whatever its α.", "The remaining notes are on the crystal's structure and ground state.", "The gap in r²SCAN is typically 20 to 30% too narrow, by our tests."], "caution": "Some of these results are doubtful; see the notes after them.", "values": {"electron_frohlich_coupling": 2.61, "electron_polaron_binding_meV": 182, "electron_polaron_mass_m_e": 1.0, "hole_frohlich_coupling": 9.56, "hole_polaron_binding_meV": null, "hole_polaron_mass_m_e": null, "mean_longitudinal_polar_phonon_meV": 67}, "structure": {"cell": {"a": 5.345, "b": 7.337, "c": 6.174, "beta": 93.32}, "sites": [["Li", "2e", 0.0692, 0.25, 0.4191], ["Li", "2e", 0.3935, 0.25, 0.1693], ["Li", "4f", 0.3516, 0.516, 0.6439], ["O", "2e", 0.7511, 0.25, 0.2479], ["O", "4f", 0.2863, 0.0497, 0.3446], ["H", "2e", 0.8367, 0.25, 0.1146], ["H", "4f", 0.1872, 0.5384, 0.2623], ["Cl", "2e", 0.1732, 0.25, 0.8212]], "relaxed_in": "r²SCAN", "starting_structure": "a calculated one from the Materials Project"}, "ground_state": {"method": "r²SCAN", "program": "dft", "energy_above_hull_meV_per_atom": 0, "magnetic_order": "none"}, "notes_on_the_results": {"notes": ["ε∞ is 2.25 and ε₀ is 4.61, and 1/ε∞ − 1/ε₀, as a mean over directions, is 0.227. The longitudinal polar modes that screen most lie between 24 and 95 meV. One mean stands for them only roughly.", "Electrons, at Γ: the conductivity mass is 0.61, and α uses ⟨√m⟩² = 0.61. Summed over the polar modes, α is 2.61, and with a mean phonon of 67 meV the length √(ħ/2mω) is 9.6 Å. The polaron is bound by 182 meV, and its mass is 1.0.", "Holes, at Γ: the conductivity mass is 7.3, and α uses ⟨√m⟩² = 8.2. Summed over the polar modes, α is 9.56, and with a mean phonon of 67 meV the length √(ħ/2mω) is 2.6 Å. The polaron is bound by 845 meV, and its mass is 1500. With the band's anisotropy, the coupling is taken to add to the polaron's mass as α = 11.30 would in a round band. By direction and band, the masses run from about 3.2 to 17 or more, so one mass stands for them only roughly. The polaron's binding and mass count as no value, since so strongly coupled a carrier may well trap itself and hop, which a large polaron's model doesn't describe."]}, "run_times": {"this_property": ["r²SCAN DFPT Γ-point phonons, permittivity and Born charges with their ground state (22 atoms, 45 k-points): 3.9 min on 16 vCPUs (Intel Xeon).", "r²SCAN single point with band energies (22 atoms, 45 k-points, bands at 105 k-points): 9 s on 16 vCPUs (AMD EPYC).", "Together these used 65 vCPU-minutes."]}}